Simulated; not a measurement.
{"formula": "Ra3Gd2MoO9", "space_group": "P-3m1", "property": "refractive index and optical absorption", "method": {"name": "r²SCAN by independent particles, moved to HSE06's gap, without excitons, local fields, phonons or spin–orbit coupling", "program": "dft", "known_error": "We have no test on magnets, and in our tests on 54 other crystals with direct gaps over 1.2 eV, it missed the refractive index measured below the gap by 3% on average."}, "notes": ["In a magnet one shift for all transitions is crude, and those within an ion's own shell, which colour many such crystals, are missing. r²SCAN misplaces the f levels of Gd, so the transitions from or to them are unreliable.", "The onsets share the error of HSE06's gap. In our tests on 25 oxides of early transition metals to which it gave 2 to 4 eV, HSE06 missed the measured gap, mostly an edge of absorption, by 0.4 eV on average, and was usually too wide.", "The remaining notes are on the crystal's structure and ground state.", "Nearly all the compounds of Ra from which the hull is built are copies of like elements' compounds, so a missing competing phase is likelier than usual.", "The gap in r²SCAN is typically 20 to 30% too narrow, by our tests.", "r²SCAN can choose the wrong magnetic order, or give one to a crystal that really has none."], "caution": "The crystal's structure or ground state is in some doubt; see the notes after the results.", "structure": {"cell": {"a": 6.145, "c": 7.506}, "sites": [["Ra", "1a", 0, 0, 0], ["Ra", "2d", "1/3", "2/3", 0.323], ["Gd", "2d", "1/3", "2/3", 0.8292], ["Mo", "1b", 0, 0, 0.5], ["O", "3e", 0.5, 0, 0], ["O", "6i", 0.1491, 0.8509, 0.647]], "relaxed_in": "r²SCAN", "starting_structure": "a guess, made by putting other elements into another crystal's structure, with its cell estimated from like compounds, by learned potentials and a fit to DFT's volumes"}, "values": {"refractive_index_at_long_wavelengths": 2.12, "electronic_permittivity": 4.5, "refractive_index_at_589_nm": 2.19, "refractive_index_at_589_nm_by_polarisation": {"across c": 2.19, "along c": 2.2}, "birefringence_at_long_wavelengths": 0.002, "birefringence_at_589_nm": 0.004, "abbe_number": 20, "onset_of_direct_absorption_at_1_per_μm_eV": 3.29, "onset_above_band_gap_eV": 0.17, "onset_of_direct_absorption_at_10_per_μm_eV": 4.28, "direct_absorption_at_589_nm_per_μm": 0, "efficiency_of_an_ideal_solar_cell_0.5_μm_thick_by_direct_absorption_percent": 2.2}, "ground_state": {"method": "r²SCAN", "program": "dft", "energy_above_hull_meV_per_atom": 0, "magnetic_order": "ferromagnetic", "kind_of_order_is_decided_in_this_method": false}, "notes_on_the_results": {"notes": ["Every transition is moved up by 1.11 eV, which makes the least direct gap 3.16 eV, as in HSE06. The band gap in HSE06 is 3.12 eV, and without phonons nothing is absorbed between the two.", "The transition across r²SCAN's least direct gap, at Γ, is weak: its Kane energy 2|p|²/m is 0.10 eV, as a mean over polarisations (0.15 across c and 0.00 along c). That is summed over the 2 transitions within about 0.03 eV of the lowest. The first transition at that point whose mean Kane energy is 1 eV or more lies 1.13 eV higher.", "The polarisations' onsets lie close together: their spread, from where one reaches 1 per μm to where all do, is 0.04 eV.", "Up to 10 eV, the mean ε₂, smoothed by 0.1 eV, has peaks of 5.9 at 5.2 eV and 6.0 at 8.7 eV.", "Sunlight (AM1.5G) offers 1.3 mA/cm² above the band gap of 3.12 eV, of which a film 500 nm thick on a mirror, with no reflection at its front, absorbs 0.9. With only the radiative loss of a perfect absorber with that gap, a film's efficiency would be 2.2%.", "The remaining notes are on the crystal's structure and ground state.", "The magnetic order is undecided, since the lowest states are too close to rank with confidence.", "The gap depends on the order: in r²SCAN and on the same k-points, another state, with opposed spins and no net moment, has a gap that is 0.28 eV wider."]}, "run_times": {"this_property": ["HSE06 single point with band energies (15 atoms, 36 k-points, bands at 3 k-points, spin-polarised): 38 s on 32 vCPUs (Intel Xeon).", "r²SCAN single point with independent-particle optics, 2 runs (15 atoms, 144 k-points, spin-polarised): 74 s (1 k-point for the optics, 67 empty bands) and 39 min (95 empty bands, k·p interpolation between the k-points) on 4 vCPUs.", "Together these used 3.0 vCPU-hours."]}}